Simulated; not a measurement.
{"formula": "Pd3Te", "space_group": "I-4", "property": "orbital make-up of the electronic states", "method": {"name": "r²SCAN, with Löwdin's projections of the states", "program": "our DFT code", "known_error": "In our tests on 61 crystals, our DFT code and VASP agreed within 0.05 eV on a centre and 1 point on a share nine times in ten, but another choice of orbitals often changes a share by 10 to 60% of itself, and typically moves a centre by 0.1 eV, or by 0.3 for an early metal's d and 0.7 for a metal's p."}, "notes": ["Our DFT code projects the states on free atoms' orbitals, made orthogonal by Löwdin's method, and our own script averages over energy, so counts and shares are approximate.", "A shell's centre is the mean energy of the middle 80% of its filled states, over all its element's atoms, and its marks are the means around their 10% and 90% points. Its count includes its share of the bonds, so a formally empty shell has one too.", "Energies are from the Fermi level, and states are counted down to −12 eV, or −17 for Te 5s and Te 5p. A shell may have gaps between its marks, so its centre is a mean and needn't be a level. Weight in a distant band can pull a mark far out, and the centre too.", "Densities of states are of both spins, and are converged to about 5%, except beside narrow peaks and in dips. Those at the Fermi level are averaged over about 0.1 eV, so beside a steep edge they take in its tail.", "The rest of the states lies in shells that aren't named, such as most elements' outer s, or in no orbital, as between the atoms. Most metals' empty p shells aren't projected on, so their neighbours' counts and shares take in part of that weight.", "These states are calculated without spin–orbit coupling, which would split Te 5p."], "caution": "The crystal's structure or ground state is in some doubt; see the notes after the results.", "structure": {"cell": {"a": 10.349, "c": 5.2}, "sites": [["Pd", "8g", 0.0303, 0.1391, 0.2248], ["Pd", "8g", 0.0722, 0.6114, 0.0382], ["Pd", "8g", 0.1791, 0.7217, 0.4783], ["Te", "8g", 0.0404, 0.2213, 0.722]], "relaxed_in": "r²SCAN", "starting_structure": "a calculated one from the Alexandria database"}, "values": {"filled_shells": {"Pd 4d": {"electrons_per_atom": 9.3, "centre_eV": -2.81, "lower_mark_eV": -4.8, "upper_mark_eV": -1.2}, "Te 5s": {"electrons_per_atom": 1.7, "centre_eV": -12.95, "lower_mark_eV": -13.7, "upper_mark_eV": -5.6}, "Te 5p": {"electrons_per_atom": 3.9, "centre_eV": -5.33, "lower_mark_eV": -6.9, "upper_mark_eV": -1.0}}, "states_at_the_fermi_level_per_eV_per_atom": 0.35, "mean_states_per_eV_per_atom_in_ranges_from_the_fermi_level": {"−1.5 to 0 eV": 0.91, "−0.3 to 0 eV": 0.39, "0 to 0.3 eV": 0.32, "0 to 1.5 eV": 0.38}, "shares_at_the_fermi_level_percent": {"Pd 4d": 57, "Te 5p": 30, "Te 5s": 3, "the rest": 10}, "states_at_the_fermi_level_per_eV_per_atom_of_its_element": {"Pd 4d": 0.26, "Te 5s": 0.043, "Te 5p": 0.42}}, "ground_state": {"method": "r²SCAN", "program": "our DFT code", "energy_above_hull_meV_per_atom": 35, "magnetic_order": "none"}, "notes_on_the_results": {"notes": ["Within 1.5 eV of the Fermi level the density of states, per eV and atom and averaged over about 0.1 eV, is highest (2.15) at the lower end of that range. Within 1.5 eV of the Fermi level it is lowest (0.18) at the upper end of that range.", "The remaining notes are on the crystal's structure and ground state.", "Learned potentials relaxed some other structures of this formula and put them higher, and DFT didn't calculate them, so one may still be lower."]}, "run_times": {"this_property": ["Our DFT code, r²SCAN single point with density of states (16 atoms, 8×8×8 k-mesh, 14×14×14 k-mesh for the density of states): 3.4 min on 16 vCPUs (AMD EPYC)."]}}